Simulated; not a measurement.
{"formula": "Y8PtGa2", "space_group": "C2/m", "property": "relaxed structure and formation energy", "method": {"name": "r²SCAN", "program": "dft", "known_error": "On alloys and other crystals with few anions or none in our tests, it missed measured formation enthalpies by 0.05 eV per atom and volumes by 1.5% on average. Its competing phases and elements may have used any of our builds. Put on one zero, their energies agreed within 0.13 meV per atom in nine of ten, but about one magnetic run in fifty ended in another state."}, "notes": ["A learned potential took the relaxation's first steps, and DFT finished it. No distortion of lower symmetry was looked for, except any that an order of spins or orbitals brings, so the crystal may be unstable against one.", "The values with spin–orbit coupling rest on a further run, with no atom moved. All the others leave it out.", "The hull is built from a list of measured and predicted phases of these elements, in the same method. Most of those were relaxed by a learned potential and then loosely by DFT, which in a few left the potential's cell as it was.", "In our tests the cohesive energies of 22 transition metals missed by 0.4 eV per atom on average, and a compound carries its elements' errors in proportion.", "The states at the Fermi level are averaged over about 0.1 eV.", "A label such as Y1 counts that element's sites, in the structure's order.", "The formation energy is relative to hcp Y (ferromagnetic in r²SCAN, unlike the real metal; the moments lower that metal by about 40 meV per Y atom), fcc Pt and α-Ga.", "Our list of phases has no other structure of this formula, so none was compared."], "structure": {"cell": {"a": 18.898, "b": 4.921, "c": 6.609, "beta": 103.7}, "sites": [["Y", "4i", 0.0894, 0, 0.4523], ["Y", "4i", 0.1559, 0, 0.9873], ["Y", "4i", 0.2872, 0, 0.6687], ["Y", "4i", 0.4726, 0, 0.2122], ["Pt", "2a", 0, 0, 0], ["Ga", "4i", 0.3158, 0, 0.2441]], "relaxed_in": "r²SCAN", "before_relaxation": {"source": "a calculated one from the Alexandria database", "space_group": "C2/m", "cell": {"a": 18.721, "b": 4.951, "c": 6.624, "beta": 102.59}, "sites": [["Y", "4i", 0.0902, 0, 0.4552], ["Y", "4i", 0.1547, 0, 0.9834], ["Y", "4i", 0.2889, 0, 0.6742], ["Y", "4i", 0.474, 0, 0.2194], ["Pt", "2a", 0, 0, 0], ["Ga", "4i", 0.3135, 0, 0.2418]]}}, "values": {"formation_energy_eV_per_atom": -0.489, "energy_above_hull_meV_per_atom": 83, "cohesive_energy_eV_per_atom": 4.52, "band_gap_eV": 0.0, "states_at_fermi_level_per_eV_per_atom": 0.72, "unenhanced_sommerfeld_coefficient_mJ_per_K2_per_mol_of_atoms": 1.69, "density_g_per_cm3": 5.82, "volume_Å3_per_atom": 27.14, "magnetic_order": "none", "formation_energy_with_spin_orbit_eV_per_atom": -0.487, "band_gap_with_spin_orbit_eV": 0.0, "states_at_fermi_level_with_spin_orbit_per_eV_per_atom": 0.72, "dimensions_of_bonding": 3, "is_polar": false, "nearest_neighbours_Å": {"Y–Pt": 2.94, "Y–Ga": 2.98}, "neighbours": {"Y1": "1 Pt at 3.07 Å, 2 Ga at 3.40 Å and 10 Y at 3.43 to 3.68 Å", "Y2": "1 Pt at 2.97 Å, 3 Ga (2 at 3.01 and 1 at 3.10 Å) and 7 Y at 3.35 to 3.61 Å", "Y3": "4 Ga (1 at 2.98, 2 at 3.27 and 1 at 3.71 Å) and 8 Y at 3.35 to 3.67 Å", "Y4": "2 Pt at 2.94 Å, 1 Ga at 3.02 Å and 8 Y at 3.21 to 3.70 Å", "Pt": "8 Y (4 at 2.94, 2 at 2.97 and 2 at 3.07 Å) [cube]", "Ga": "10 Y at 2.98 to 3.71 Å"}, "lowest_mixture_of_other_formulas": [{"formula": "Y3Ga2", "space_group": "I4/mcm", "share_of_atoms": 0.455, "formation_energy_eV_per_atom": -0.653, "structure_is_from": "the Materials Project"}, {"formula": "Y3Pt", "space_group": "Pnma", "share_of_atoms": 0.364, "formation_energy_eV_per_atom": -0.756, "structure_is_from": "the Materials Project"}, {"formula": "Y", "share_of_atoms": 0.182}], "energy_above_that_mixture_meV_per_atom": 83}, "notes_on_the_results": {"notes": ["No lower state came from starting with parallel or opposed spins. The first, coarse run had moments, which died in the relaxation."]}, "run_times": {"relaxation_and_ground_state": ["The learned potential PET-MAD, first guess at the structure, which DFT may not use (11 atoms): 15 s on 4 vCPUs (AMD EPYC).", "r²SCAN single point, 3 runs (11 atoms): from 13 s (120 k-points, light settings) to 28 s (36 k-points, spin-polarised) on 4 vCPUs (AMD EPYC), summing to 57 s.", "r²SCAN single point, 9 runs: from 9 s (11 atoms, 120 k-points, spin-polarised, light settings) to 37 s (22 atoms, 60 k-points, spin-polarised, light settings) on 16 vCPUs (AMD EPYC), summing to 2.9 min.", "r²SCAN relaxation, 2 runs (11 atoms, 144 k-points, spin-polarised, 9 steps): 1.8 to 1.9 min each on 16 vCPUs (AMD EPYC).", "r²SCAN single point with band energies (11 atoms, 196 k-points, bands at 225 k-points): 18 s on 16 vCPUs (AMD EPYC).", "r²SCAN single point with density of states (11 atoms, 72 k-points, 576-point k-mesh for the density of states): 12 s on 16 vCPUs (AMD EPYC).", "r²SCAN+SOC single point with density of states (11 atoms, 72 k-points, 576-point k-mesh for the density of states): 44 s on 16 vCPUs (AMD EPYC).", "Together these used 2.1 vCPU-hours."]}}